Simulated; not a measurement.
{"formula": "Ba5P2O2", "space_group": "Ima2", "property": "piezoelectric response", "method": {"name": "r²SCAN+rVV10, from the Berry phases and stresses of strained cells, the Born charges and the vibrations at Γ, at 0 K, with the response to a field in r²SCAN", "program": "dft", "known_error": "In our tests of r²SCAN on three crystals like wurtzite, d₃₃ was 2 to 20% from the measured one, and a soft crystal's coefficients, or those whose electrons' and atoms' parts largely cancel, can be much further off."}, "notes": ["The coefficients are the independent ones of one domain, in Voigt's notation, with x along a and y in the plane of a and b. e is for a held strain, and d for a free crystal. Both change sign in the inverted crystal.", "The remaining notes are on the crystal's structure and ground state.", "The gap in r²SCAN+rVV10 is typically 20 to 30% too narrow, by our tests."], "caution": "Some of these results are doubtful; see the notes after them.", "structure": {"cell": {"a": 20.496, "b": 7.504, "c": 7.192}, "sites": [["Ba", "4b", 0.25, 0.1206, 0], ["Ba", "8c", 0.0138, 0.2443, 0.1445], ["Ba", "8c", 0.1409, 0.5624, 0.9267], ["P", "8c", 0.1085, 0.5199, 0.3866], ["O", "4a", 0, 0, 0.4008], ["O", "4b", 0.25, 0.0676, 0.3553]], "relaxed_in": "r²SCAN+rVV10", "starting_structure": "a calculated one from the Alexandria database"}, "values": {"largest_longitudinal_e_C_per_m2": 0.87, "largest_longitudinal_d_pC_per_N": 26.0, "largest_shear_d_pC_per_N": 34.1, "size_of_hydrostatic_d_pC_per_N": 2.1, "largest_longitudinal_g_mV_m_per_N": 119, "largest_thickness_coupling_k2_percent": 6.1, "largest_shear_thickness_coupling_k2_percent": 9.3, "largest_clamped_film_e31f_C_per_m2": 0.98, "largest_harvesting_figure_GPa": 4.8, "e_C_per_m2": {"e15": -0.07, "e24": -0.12, "e31": -0.53, "e32": -0.2, "e33": 0.87}, "d_pC_per_N": {"d15": -4.3, "d24": -4.9, "d31": -17.2, "d32": -6.6, "d33": 26.0}, "elastic_constants_GPa": {"C11": 64.8, "C12": 38.4, "C13": 32.1, "C22": 65.6, "C23": 34.3, "C33": 63.6, "C44": 23.4, "C55": 15.8, "C66": 20.0}}, "ground_state": {"method": "r²SCAN+rVV10", "program": "dft", "energy_above_hull_meV_per_atom": 20, "magnetic_order": "none"}, "notes_on_the_results": {"notes": ["The longitudinal e is largest in size along c, at +0.87 C/m². Of that, −0.18 comes from the electrons with the atoms held, and +1.05 from the atoms' shifts.", "A plate's most nearly longitudinal thickness vibration has a coupling k² of up to 6.1%, with the plate's normal along c. Along it, the static permittivity with the cell held is 20.8, and the stiffness against stretching is 64 GPa. A shear thickness vibration's k² is up to 9.3%, with the normal along (x, y, z) = (0.58, 0.00, 0.82). Its motion is along (x, y, z) = (0.82, 0.00, −0.57), with an e of 0.55 C/m² in size and a stiffness at zero field of 16.0 GPa. The static permittivity along that normal is 20.8.", "In a film that its substrate holds in the plane, the transverse coefficient e₃₁,f, which is the charge on its faces for a stretch in the plane, is up to 0.98 C/m² in size, with the film's normal along c. With that normal, e₃₁,f is −0.98 C/m² for a stretch along (x, y, z) = (1.00, 0.00, 0.00), against −0.67 for one across that. Of the −0.98, +0.16 comes from the electrons with the atoms held, and −1.14 from the atoms' shifts, to which the vibration at 129 cm⁻¹ (71% P and 29% Ba, by kinetic energy) gives −0.60. The harvesting figure e₃₁,f²/ε is up to 4.8 GPa, with the normal along c, where the film's relative permittivity is 22.2.", "In size, the largest longitudinal d is 26.0 pC/N, along c. The largest voltage coefficient g of a plate with electrodes on its faces, which is d over the free crystal's permittivity, both along its normal, is 119 mV m/N, along c. The largest shear coefficient of any cut is 34.1 pC/N in size, with the field along (x, y, z) = (0.56, 0.00, 0.83), and the shear in a plane that contains the field. The hydrostatic coefficient, which is the polarisation that an equal pressure on all sides gives, is 2.1 pC/N in size. For a field along the polar axis, in whichever sense gives the larger result, the least of the three principal strain coefficients is −17.2 pC/N.", "The lowest vibration at Γ, at 10 cm⁻¹, is too near zero to tell whether the crystal would distort."]}, "run_times": {"this_property": ["r²SCAN+rVV10 finite-difference Γ-point phonons with their ground state (18 atoms, 48 k-points): 3.9 min on 16 vCPUs (AMD EPYC).", "r²SCAN DFPT permittivity and Born charges with their ground state (18 atoms, 48 k-points, further k-points of its own for the field's response): 54 s on 16 vCPUs (AMD EPYC).", "r²SCAN+rVV10 single point with Berry-phase polarisation, 7 runs (18 atoms, 5×5×5 k-mesh): 21 to 28 s each on 16 vCPUs (AMD EPYC), summing to 2.9 min.", "Together these used 2.0 vCPU-hours."]}}